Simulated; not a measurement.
{"series": "Permittivity and gap: anatase TiO₂ with 2 Zn for Ti and 4 M for Ti in 12 formula units, in the lowest arrangement found, stress-free", "what_changes": "M", "about": "These values are gathered from the members' own records, and the series may have further members that aren't given here. A pair of members is compared in the methods that have both. The methods disagree on it if two put it in opposite orders, each by more than any stated margin, and it's otherwise too close to tell if one is within that margin. Signs are counted likewise. A percentage is null where the mean size is within the margin. Agreement between methods doesn't show that they're right.", "quantities": [{"quantity": "1000 over the mean static permittivity", "methods_and_checks": ["DFT in VASP at 0 K, in small ordered cells, from structures that the learned potential PET-MAD proposed. Each functional has its own relaxations. A ferroelectric cell's permittivity is that of one frozen domain. So a dopant or strain that makes it more polar can lower it here, and yet raise it at room temperature, by bringing the Curie point nearer. No such permittivity has a check against measurements. Of the checks against measurements that bear on such cells, r²SCAN+rVV10 passed 1 and missed 3, as the members' records say. It missed the check of changes with doping and alloying. A doped cell is one arrangement in one shape of cell, either of which can decide the sign of a change."], "members": [{"member": "Sb", "note": "As the cell repeats, its added Zn and Sb atoms form an endless network of sites under 4 Å apart. By formal charges, its ions' shifts give a polarisation in µC/cm² of 2.1 in r²SCAN+rVV10, 2 in PBEsol and 2.1 in the LDA.", "r²SCAN+rVV10": 44.3, "PBEsol": 40.0, "LDA": 47.1}, {"member": "Ta", "note": "As the cell repeats, its added Zn and Ta atoms form endless sheets of sites under 4 Å apart.", "r²SCAN+rVV10": 29.7, "PBEsol": 28.2, "LDA": 32.4}], "agreement": {"margin": 0.5, "all methods": {"on_each_member's_sign": {"agree": 2, "disagree": 0}, "on_each_pair's_order": {"agree": 1, "disagree": 0}}, "PBEsol against r²SCAN+rVV10": {"on_each_member's_sign": {"agree": 2, "disagree": 0}, "on_each_pair's_order": {"agree": 1, "disagree": 0}, "mean_difference": -2.9, "mean_absolute_difference_as_percent_of_the_mean_size": 7.8, "mean_absolute_difference_in_changes_between_members_as_percent_of_their_mean_size": 19.2}, "LDA against r²SCAN+rVV10": {"on_each_member's_sign": {"agree": 2, "disagree": 0}, "on_each_pair's_order": {"agree": 1, "disagree": 0}, "mean_difference": 2.75, "mean_absolute_difference_as_percent_of_the_mean_size": 7.4, "mean_absolute_difference_in_changes_between_members_as_percent_of_their_mean_size": 0.7}}}, {"quantity": "the permittivity between fields of ±1 MV/cm along the most polarisable axis", "methods_and_checks": ["DFT in VASP at 0 K, in small ordered cells, from structures that the learned potential PET-MAD proposed. Each functional has its own relaxations. Of the checks against measurements that bear on such cells, r²SCAN+rVV10 passed none and missed 1, as the members' records say. A doped cell is one arrangement in one shape of cell, either of which can decide the sign of a change."], "members": [{"member": "Sb", "note": "As the cell repeats, its added Zn and Sb atoms form an endless network of sites under 4 Å apart.", "r²SCAN+rVV10": 32.0, "PBEsol": 37.0, "LDA": 28.9}, {"member": "Ta", "note": "As the cell repeats, its added Zn and Ta atoms form endless sheets of sites under 4 Å apart.", "r²SCAN+rVV10": 42.0, "PBEsol": 44.4, "LDA": 37.0}], "agreement": {"margin": 1.1, "all methods": {"on_each_member's_sign": {"agree": 2, "disagree": 0}, "on_each_pair's_order": {"agree": 1, "disagree": 0}}, "PBEsol against r²SCAN+rVV10": {"on_each_member's_sign": {"agree": 2, "disagree": 0}, "on_each_pair's_order": {"agree": 1, "disagree": 0}, "mean_difference": 3.7, "mean_absolute_difference_as_percent_of_the_mean_size": 10.0, "mean_absolute_difference_in_changes_between_members_as_percent_of_their_mean_size": 26.0}, "LDA against r²SCAN+rVV10": {"on_each_member's_sign": {"agree": 2, "disagree": 0}, "on_each_pair's_order": {"agree": 1, "disagree": 0}, "mean_difference": -4.05, "mean_absolute_difference_as_percent_of_the_mean_size": 10.9, "mean_absolute_difference_in_changes_between_members_as_percent_of_their_mean_size": 19.0}}}, {"quantity": "the gap, in eV", "methods_and_checks": ["DFT in VASP at 0 K, in small ordered cells, from structures that the learned potential PET-MAD proposed. Each functional has its own relaxations, but for the hybrids and any G₀W₀, which are on the r²SCAN+rVV10 structures. Of the checks against measurements that bear on such cells, HSE06 passed 1 and missed none, as the members' records say. A doped cell is one arrangement in one shape of cell, either of which can decide the sign of a change."], "members": [{"member": "Sb", "note": "As the cell repeats, its added Zn and Sb atoms form an endless network of sites under 4 Å apart.", "r²SCAN+rVV10": 3.26, "PBEsol": 2.79, "LDA": 2.85, "HSE06": 4.56, "dielectric-dependent hybrid": 4.76}, {"member": "Ta", "note": "As the cell repeats, its added Zn and Ta atoms form endless sheets of sites under 4 Å apart.", "r²SCAN+rVV10": 2.97, "PBEsol": 2.57, "LDA": 2.51, "HSE06": 4.24, "dielectric-dependent hybrid": 4.25}], "agreement": {"margin": 0.02, "all methods": {"on_each_member's_sign": {"agree": 2, "disagree": 0}, "on_each_pair's_order": {"agree": 1, "disagree": 0}}, "PBEsol against r²SCAN+rVV10": {"on_each_member's_sign": {"agree": 2, "disagree": 0}, "on_each_pair's_order": {"agree": 1, "disagree": 0}, "mean_difference": -0.435, "mean_absolute_difference_as_percent_of_the_mean_size": 14.0, "mean_absolute_difference_in_changes_between_members_as_percent_of_their_mean_size": 24.1}, "LDA against r²SCAN+rVV10": {"on_each_member's_sign": {"agree": 2, "disagree": 0}, "on_each_pair's_order": {"agree": 1, "disagree": 0}, "mean_difference": -0.435, "mean_absolute_difference_as_percent_of_the_mean_size": 14.0, "mean_absolute_difference_in_changes_between_members_as_percent_of_their_mean_size": 17.2}, "HSE06 against r²SCAN+rVV10": {"on_each_member's_sign": {"agree": 2, "disagree": 0}, "on_each_pair's_order": {"agree": 1, "disagree": 0}, "mean_difference": 1.28, "mean_absolute_difference_as_percent_of_the_mean_size": 41.3, "mean_absolute_difference_in_changes_between_members_as_percent_of_their_mean_size": 10.3}, "dielectric-dependent hybrid against r²SCAN+rVV10": {"on_each_member's_sign": {"agree": 2, "disagree": 0}, "on_each_pair's_order": {"agree": 1, "disagree": 0}, "mean_difference": 1.39, "mean_absolute_difference_as_percent_of_the_mean_size": 44.6, "mean_absolute_difference_in_changes_between_members_as_percent_of_their_mean_size": 75.9}}}]}